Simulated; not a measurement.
{"film": "Ru", "face": "Ru(10-11)", "precursor": "RuCp2", "co_reactants": ["O3", "H2"], "abbreviations": {"CpH": "cyclopentadiene, C5H6", "Cp": "cyclopentadienyl, C5H5"}, "about": "A calculated cycle of thermal atomic layer deposition (ALD), in growth on one face of the film itself, so it says nothing of nucleation on another material. Its values are calculated, and use a measurement only where they say so. The precursor and the process may never have been tried, and volatility wasn't calculated. * marks an adsorbed species, (g) a gas and (s) a solid. Formulas show which atoms are joined, and no multiple bonds.", "caveat": "In rev-vdW-DF2's tests of this slab with Cl, CO and an adatom, a finer k-mesh than the energies' moved an energy of adsorption by up to 0.02 eV (1.0%), a wider cell (where the site was the same) by 0.008 eV (0.4%), and more held layers by 0.09 eV (4.8%), where the percentages are of those energies' mean size.", "series": ["Thermal ALD on Ru(10-11) with O3 and then H2, in which the metal's precursor changes", "Thermal ALD on Ru(10-11) from RuCp2, in which the co-reactant changes", "Thermal ALD from RuCp2 and O3 and then H2, in which the film or its face changes"], "conditions": "RuCp2 at 10 Pa for 2 s, then O3 at 100 Pa for 10 s, then H2 at 100 Pa for 10 s, each followed by 5 s in vacuum.", "method": {"slab": "The slab was cut from the crystal at rev-vdW-DF2's lattice (a = 2.711, c = 4.276 Å), and is 6.5 Å thick, with its lowest 50% of atoms held. In rev-vdW-DF2 its surface energy is 10% above that of the lowest face that was tried, (0001).", "dft": "Plane-wave PAW DFT in our DFT code. Each adsorbed fragment and each step was calculated alone on a slab about 11 to 14 Å wide. Learned potentials proposed poses and paths, and rev-vdW-DF2 gave the structures and the adsorbates' harmonic vibrations. r²SCAN+rVV10, optB88-vdW and RPBE are single points on those. optB88-vdW is close kin to rev-vdW-DF2, so their agreement shows little. RPBE has no dispersion, and can leave a molecule unbound on those structures, which acts as a false barrier to its landing, so its kinetics means little for bulky precursors.", "network": "The steps were listed by rule: the loss of each ligand, the scissions of small fragments, chosen transfers of H and of ligands, and the ways to volatile products. A step outside that list may be faster. A metal complex or silane that any of our cycles doses is taken only in the pose in which it lands, even where a step makes it on the face. Some have a form that is lower by 0.2 to about 2 eV, so such a step can be far too slow. A larger ligand breaks down only by the one or two routes that a rough search with the learned potential PET-MAD found easiest, and takes H in one order. That choice matters: for one Ru precursor, adding other cycles' carbon fragments cut the growth 7 to 600 times, and the precursor's own deposition thousands of times.", "rates": "Harmonic transition-state theory, on the adsorbates' own modes less a saddle's lowest, with those under 50 cm⁻¹ raised to that, and ideal gases with their full entropy. There's no tunnelling, and equivalent paths count once. Diffusion and a molecule's landing in its adsorbed state are assumed to have no barrier. An atom joins or leaves a solid, with no barrier, as a bare adatom. On a flat face a lone one usually lies well above the solid, so the last ligand may leave more easily at a real step or island. A metal atom can also do so with one of the face's O, as at a kink, and in a further run with one halogen. Either can give etching, which may or may not be real. Where DFT's layers of a compound film's own elements, or of Al or Zn, gather into islands, atoms also pass straight between those and the solids, which can speed etching as well as growth, though a step's values are a lone adatom's. Other atoms first have to leave theirs.", "simulation": "Our own mean-field rate equations, with 15 sites a nm² and nothing fitted to measurements, ran from the clean face for up to 100 cycles. Residues can go on building up for thousands, so even a growth that isn't marked as still changing may later fall, or stop. By-products never return, one with a metal, Si or B but no C or H leaves no faster than its vapour pressure in that functional allows (where it isn't also a reactant, and the calculated solids and 100 Pa of O2 can make it up; RPBE's is often many powers of ten above the others', and can give false etching), and the face keeps its structure. In a cycle, residues stay on top and block the face, and a solid that their chemical potentials favour is only noted. The precursor was also run by itself, on the steps that all its cycles on this face share, and once more with its metal's carbides, nitrides, oxides and phosphides free to grow and one atomic layer of the film within reach. Any carbon of its own can also become graphite, with no barrier, in a third such run, and in no other. In those three its own O, and its N except on a nitride, are crowded as its other fragments are. No other solid has a surface of its own, so the model can miss the growth of an oxide that ends a real window. The cycles ended sooner only where they repeated exactly, or were very slow to integrate. Any others are marked as still changing if their deposit varied by over 5% plus 0.005 atoms a nm² in the last 30, unless they swing. A swing's mean can depend on the time steps. Bare foreign adatoms that are under 1e-20 a site name no solid, unless the face also holds islands of them, or bare carbon chains.", "crowding": "A fragment's binding weakens as in DFT's layers of it, or of one with the same two or more atoms other than H, and steeply beyond the densest, which a small cell can make too sharp for a large ligand. Any other, and NH3, is raised by the layer's spreading pressure times its van der Waals footprint, and if it's volatile by at most its binding. Any attraction in DFT's layers is left out, unless single atoms gather into islands. A gas with a calculated vapour pressure counts as volatile above 1e-4 Pa, a sharp switch that can itself start or stop the growth. Only this cycle's own layers lend their curves, so another cycle on this face may crowd the same fragment differently. A molecule that may lie on top of the layer takes almost no room, so one that evaporates slowly can pile up past a layer. A metal complex's saddle is raised as its reactants are, and any other by the mean of its two sides. There are no hydrogen bonds between unlike species, so NH3 and H2O are hindered too much. In 5678 of our rev-vdW-DF2 calculations of a fragment or a saddle in a layer of another, made after this rule was chosen, the mean rise was 0.52 eV, and 0.80 eV by this rule, whose mean error was 0.50 eV (77% of the rises' mean size). 40% of those layers were of O, CO, Cl or F, and 75% on pure metals. A full layer can jam, since a step's products need their whole size in it, which can give a false lack of growth. Growth can be very sensitive to those sizes: making one residue 7% smaller cut one cycle's a hundredfold, and giving fragments that differ only in H their own sizes, in place of one, moved some onsets by over 200 K, in several functionals alike. The model also assumes that H crowds only H, that bare metal atoms crowd only each other, that a co-reactant's own O, N, halogen, Si, B, Al or Zn species crowd only each other (but for O beside a halide or oxide precursor), and that all the rest crowd each other. In DFT's layers those groups do crowd each other. The assumption stands in for a real layer's defects and for reactions on top of it, so the groups' amounts can add up to more than a real face holds. One further run has a single group. Where a layer was calculated in two cells, and its lone fragment binds more strongly in the wider one than in the narrower, that gain is left out, as is any smaller repulsion. Here an adsorbed metal atom with two or more O and nothing else is crowded as those O are, since by its footprint it would take the place of a layer of O. DFT's few cells of such oxides among O crowd them less than that, so their escape may be underestimated."}, "checks_against_measurements": ["This model missed our pass mark against published processes (70% of each outcome right, and temperatures within 50 K, better than guessing their median and 75% in order). So did an earlier version, whose cases guided its changes. It ran at its own doses, on flat faces, and is fitted to no case, but wasn't built blind to any. Growth counted, self-limited or not, at any temperature that the paper tried, unless one foreign solid stayed favoured. The figures are rev-vdW-DF2's. Its new cases are too few for a pass. Of 6 processes that grew the metal, it grew it in 3, but all of those are just old cases with one more dose. In 6 that grew an oxide or a nitride, it grew no metal, but nothing else either. For 7 precursors, its temperatures of decomposition were a mean 219 K from the published ones (42% of the absolute temperature; +162 K with its sign), or 120 K (23%; +40 K) if their carbon can become graphite, against 85 K for guessing their median. Many of the published ones are only upper bounds, and one is disputed. On the old cases, which are no test of the changes, it grew the metal in 19 of the 24 that did (RPBE in 4, and rev-vdW-DF2 in 2 if every adsorbate crowds every other), and wrongly in 3 of the 11 that didn't. It was off by 78 K (16%; +58 K) in 18 lowest reported temperatures of growth, against 47 K for guessing, and by 267 K (50%; +255 K) in 8 of decomposition, or 126 K (24%; +37 K) with graphite, against 86 K. Temperatures outside 50 to 650 °C count as those ends, and without graphite 9 of the 15 precursors didn't decompose below 650 °C. Most of the processes that grew the metal burn the ligands of Ru, Rh or Ir, and none confirms the model's growth from a chloride, or of a silicide or an aluminide.", "The model also missed our pass mark on published processes for Co, Cu, Ni, Pt, W and four nitrides, with no silicide or aluminide among them. They were listed beforehand, but the model was then changed after runs on closely related cycles, and a few weren't calculated. In rev-vdW-DF2 it grew the metal in 13 of 15 that did (7 if every adsorbate crowds every other, and 4 in RPBE), though two of those were only a Cu precursor's own decomposition. The count stayed at 13 until more of nitrogen's steps were added, which made it 14, but that came after these results had been seen, so the gain is no test. It grew the metal in just 2 of 12 more that had been set aside as poorer tests. It grew a conducting nitride in 2 of 10 that did, and only from 450 °C. Of 28 that gave an oxide, another nitride or nothing, it wrongly grew the conductor in 11 (4 with that crowding), and nothing in 14. With O₂ or O₃ as the only co-reactant, all 12 processes of Co, Cu, Ni and W really gave oxides, but it gave the metal in 7. It was off by a mean 122 K (23% of the absolute temperature; +89 K with its sign) in 11 lowest reported temperatures of growth, most of all on the nitrides, against 79 K for guessing their median. In 11 temperatures of decomposition, many only bounds and none on Cu or Ni, it was off by 264 K (51%; +264 K), or 135 K (26%; +84 K) with graphite, against 66 K. Those figures count as 650 °C the 2 that didn't grow below that, and the 7 that didn't decompose (1 with graphite).", "Against the tabulated enthalpies of 26 whole reactions of 12 precursors (halides, carbonyls and RuO₄), for each molecule of precursor, the mean absolute error was 1.57 eV (47% of the mean size) in rev-vdW-DF2, 1.59 (47%) in r²SCAN+rVV10, 1.94 (57%) in optB88-vdW and 1.76 (52%) in RPBE. Every one was too far uphill in every method, so the methods' spread doesn't show this error. VASP repeated three of them in all but RPBE, and was a further 0.05 to 0.36 eV uphill (2% to 13% of the error). In rev-vdW-DF2, 93 differences between them of over 0.3 eV (5.1 on average) were 15% off, and 95% had the right sign. So rev-vdW-DF2 missed our pass mark (0.5 eV and 15%). For 3 that burn two precursors' ligands, the mean absolute error was 5.53 eV (8.9% of the mean size) in rev-vdW-DF2, 4.46 (7.1%) in r²SCAN+rVV10, 5.67 (9.1%) in optB88-vdW and 4.88 (7.8%) in RPBE. So rev-vdW-DF2 missed our pass mark (the same).", "Against 15 barriers of small molecules on Ru, Rh, Ir and NiAl, derived from measurements (three are those of functionals that match molecular beams, one of them RPBE), the mean absolute error was 0.41 eV (46% of the mean size) in rev-vdW-DF2, 0.50 (55%) in r²SCAN+rVV10, 0.35 (39%) in optB88-vdW and 0.16 (18%) in RPBE. On average rev-vdW-DF2 put the 7 from the gas 0.56 eV (77%) too low, the 5 splittings on the surface 0.29 eV (31%) too low and the 3 recombinations 0.28 eV (22%) too high. In rev-vdW-DF2, 29 differences between them of over 0.2 eV (0.87 on average) were 58% off, and 86% had the right sign. So rev-vdW-DF2 missed our pass mark (0.2 eV and 25%, with differences under 50% off and 85% right in sign). RPBE met it. Trends between faces are barely tested. No measured case had a halogen, a precursor or a large ligand, or was on Mo or a silicide.", "Against 9 binding energies of H, O and small molecules on Ru, Rh and Ir, derived from measurements, the mean absolute error was 0.33 eV (29% of the mean size) in rev-vdW-DF2, 0.49 (43%) in r²SCAN+rVV10, 0.33 (29%) in optB88-vdW and 0.29 (25%) in RPBE. In rev-vdW-DF2, all of them were too strong. RPBE's error is mostly that of NH₃ and two alkanes, which it binds too weakly or not at all. In rev-vdW-DF2, 7 differences between them of over 0.2 eV (0.61 on average) were 25% off, and 100% had the right sign. So rev-vdW-DF2 missed our pass mark (0.2 eV and 25%, with differences under 50% off and 85% right in sign). Trends between faces are barely tested. No measured case had a halogen, a precursor or a large ligand, or was on Mo or a compound."], "this_network": {"fragments": 82, "steps": {"with a saddle": 136, "with no saddle on their lowest proposed path": 3, "with an estimated top": 5}, "layers": 12}, "how_steps_are_given": "Each functional's list is the reaction energy and the barrier (electronic, in eV), and log10 of the rate constant per second at 200, 300 and 400 °C. All are for the bare face, and count from reactants that lie apart, so crowding changes them. A rate is the constant times each reactant's coverage, and a landing's is for one site at its dose's pressure. The bonds and the prefactor are rev-vdW-DF2's, and the prefactor goes with the electronic barrier at 300 °C. The lists of fastest steps rank only scissions, chosen transfers and desorption, and not additions or most other reverse steps, which may be faster.", "cycle": {"simulation": "rev-vdW-DF2's at 325 °C", "outcome": "self-limited growth", "its last cycle's balance for each Ru atom, to two figures, without traces but with side reactions, which an endless supply of gas can make huge": "RuCp2(g) + 8.7e+06 O3(g) + 3.2 H2(g) → Ru(s) + 9.9 CO2(g) + 0.096 CO(g) + 1.3e+07 O2(g) + 8.2 H2O(g)", "route": "One closed route along that cycle's net flows, for one unit of Ru. Others run beside it, so its net reaction needn't be the balance. On balance this route takes up no H2.", "net": {"reaction": "RuCp2(g) + 25/3 O3(g) → Ru(s) + 10 CO2(g) + 5 H2O(g)", "electronic energy, and free energy at 200, 300 and 400 °C with each gas at 1 bar, in eV": {"rev-vdW-DF2": [-63.68, -67.07, -67.87, -68.65], "r²SCAN+rVV10": [-67.23, -70.62, -71.42, -72.2], "optB88-vdW": [-64.23, -67.61, -68.41, -69.2], "RPBE": [-64.14, -67.52, -68.32, -69.11]}, "agreement": "The functionals agree on the sign at 300 °C, where they differ by up to 3.55 eV, or 5% of its mean size.", "by_other_methods": {"about": "Enthalpy at 298 K, partly from measurement. The gases and the solid's free atoms are in each method, in Gaussians, with rev-vdW-DF2's vibrations. The atoms condense by their elements' measured enthalpies of sublimation (CRC Handbook, 2000), and a compound forms from its elements in rev-vdW-DF2. It has no spin–orbit coupling, whose lowering of a heavy atom would put deposition further downhill. No rate or simulation uses it. Against the tabulated enthalpies of 12 reductions of gaseous halides and oxides by H₂, the mean absolute error was 0.46 eV (20% of the mean size) in ωB97M-V, 0.55 (23%) in ωB97M(2) and 0.35 (15%) in CCSD(T). So ωB97M-V missed our pass mark (0.5 eV and 15%). On the 26 reactions by which the slabs' methods were checked, the mean absolute error was 0.72 eV (21% of the mean size) in ωB97M-V, 0.85 (25%) in ωB97M(2) and 0.32 (9.4%) in CCSD(T). On the 3 that burn ligands, the mean absolute error was 1.68 eV (2.7% of the mean size) in ωB97M-V, 1.68 (2.7%) in ωB97M(2) and 0.32 (2.1%) in CCSD(T) (on the 1 that gave a value). No scored case had Rh or Ir.", "enthalpy_at_25_°C_eV": {"CCSD(T)": -68.35, "ωB97M-V": -70.48, "ωB97M(2)": -69.77}}}, "doses": [{"dose": "RuCp2", "sum": "RuCp2(g) → Ru(s) + 5/2 CCHCHC* + 5/2 H2(g)", "steps": [{"step": "RuCp2(g) → RuCp2*", "rev-vdW-DF2": [-1.32, 0.0, 3.7, 3.7, 3.6], "r²SCAN+rVV10": [-1.63, 0.0, 3.7, 3.7, 3.6], "optB88-vdW": [-1.25, 0.0, 3.7, 3.7, 3.6], "RPBE": [0.31, 0.31, -3.1, -2.4, -1.9]}, {"step": "RuCp2* → Ru(cyclo[CCHCHCHCH])(Cp)* + H*", "rev-vdW-DF2": [-3.0, 0.38, 10.4, 10.9, 11.2], "r²SCAN+rVV10": [-3.18, 0.38, 10.5, 10.9, 11.2], "optB88-vdW": [-2.92, 0.46, 9.6, 10.2, 10.6], "RPBE": [-2.24, 0.53, 8.9, 9.6, 10.1], "bonds_at_the_saddle": "C–H 1.55 Å", "log10_prefactor": 14.2}, {"step": "Ru(cyclo[CCHCHCHCH])(Cp)* → Ru(Cp)* + cyclo[CCHCHCHCH]*", "rev-vdW-DF2": [-0.05, 0.61, 7.0, 8.0, 8.7], "r²SCAN+rVV10": [-0.06, 0.65, 6.6, 7.7, 8.4], "optB88-vdW": [-0.01, 0.65, 6.5, 7.6, 8.4], "RPBE": [-0.11, 0.68, 6.2, 7.4, 8.2], "bonds_at_the_saddle": "Ru–C 2.63 Å", "log10_prefactor": 13.3}, {"step": "Ru(Cp)* → Ru* + (Cp)*", "note": "Its top is the highest of several saddles.", "rev-vdW-DF2": [-0.21, 4.6, 5.9, 6.8], "r²SCAN+rVV10": [-0.23, 4.7, 5.9, 6.8], "optB88-vdW": [-0.03, 0.83, 3.7, 5.1, 6.1], "RPBE": [0.5, 1.37, -2.0, 0.4, 2.1], "bonds_at_the_saddle": "Ru–C 2.92 Å", "log10_prefactor": 12.4}, {"step": "(Cp)* → cyclo[CCHCHCHCH]* + H*", "rev-vdW-DF2": [0.01, 0.65, 7.5, 8.5, 9.2], "r²SCAN+rVV10": [-0.04, 0.68, 7.2, 8.2, 9.0], "optB88-vdW": [0.06, 0.69, 7.1, 8.1, 8.9], "RPBE": [0.04, 0.68, 7.2, 8.2, 9.0], "bonds_at_the_saddle": "C–H 1.65 Å", "log10_prefactor": 14.2}, {"step": "cyclo[CCHCHCHCH]* → CHCHCHCCH*", "times": "2", "rev-vdW-DF2": [-0.46, 0.46, 8.4, 9.3, 9.8], "r²SCAN+rVV10": [-0.54, 0.48, 8.2, 9.1, 9.7], "optB88-vdW": [-0.4, 0.49, 8.1, 9.0, 9.6], "RPBE": [-0.42, 0.47, 8.4, 9.2, 9.8], "bonds_at_the_saddle": "C–C 1.89 Å", "log10_prefactor": 13.3}, {"step": "CHCHCHCCH* → CHCCHCHC* + H*", "times": "2", "rev-vdW-DF2": [-0.4, 0.37, 10.4, 10.9, 11.3], "r²SCAN+rVV10": [-0.46, 0.38, 10.2, 10.8, 11.2], "optB88-vdW": [-0.36, 0.38, 10.2, 10.8, 11.2], "RPBE": [-0.41, 0.36, 10.4, 11.0, 11.4], "bonds_at_the_saddle": "C–H 1.61 Å", "log10_prefactor": 14.2}, {"step": "CHCCHCHC* → CCHCHC* + CH*", "times": "2", "rev-vdW-DF2": [-1.01, 0.57, 7.2, 8.2, 9.0], "r²SCAN+rVV10": [-1.15, 0.56, 7.3, 8.3, 9.0], "optB88-vdW": [-0.9, 0.65, 6.3, 7.5, 8.3], "RPBE": [-0.92, 0.62, 6.7, 7.8, 8.5], "bonds_at_the_saddle": "C–C 1.89 Å", "log10_prefactor": 13.2}, {"step": "CH* → C* + H*", "rev-vdW-DF2": [-0.12, 0.9, 5.1, 6.6, 7.6], "r²SCAN+rVV10": [-0.23, 0.88, 5.3, 6.8, 7.8], "optB88-vdW": [-0.03, 1.01, 4.0, 5.7, 6.8], "RPBE": [-0.03, 0.97, 4.4, 6.0, 7.1], "bonds_at_the_saddle": "C–H 1.47 Å", "log10_prefactor": 14.5}, {"step": "CH* + C* → CHC*", "rev-vdW-DF2": [1.05, 1.58, -3.8, -0.8, 1.3], "r²SCAN+rVV10": [1.2, 1.72, -5.2, -2.0, 0.2], "optB88-vdW": [0.97, 1.55, -3.5, -0.6, 1.4], "RPBE": [0.96, 1.52, -3.1, -0.3, 1.7], "bonds_at_the_saddle": "C–C 1.92 Å", "log10_prefactor": 13.1}, {"step": "2 CHC* → CCHCHC*", "times": "1/2", "rev-vdW-DF2": [-0.2, 1.27, -0.8, 1.6, 3.3], "r²SCAN+rVV10": [-0.11, 1.41, -2.3, 0.4, 2.2], "optB88-vdW": [-0.28, 1.22, -0.3, 2.0, 3.6], "RPBE": [-0.21, 1.32, -1.3, 1.1, 2.9], "bonds_at_the_saddle": "C–C 2.02 Å", "log10_prefactor": 12.8}, {"step": "2 H* → H2*, with no saddle by assumption", "times": "5/2", "note": "Many starts of H2* fell apart as they relaxed on the learned potential PET-MAD, so the simulation lets it split and rejoin with no saddle, beside any path that has one. DFT didn't test that.", "reaction_energy_eV": {"rev-vdW-DF2": 0.81, "r²SCAN+rVV10": 0.92}}, {"step": "H2* → H2(g)", "times": "5/2", "rev-vdW-DF2": [0.53, 0.53, 9.0, 9.9, 10.5], "r²SCAN+rVV10": [0.68, 0.68, 7.4, 8.6, 9.4], "optB88-vdW": [0.47, 0.47, 9.6, 10.4, 10.9], "RPBE": [0.32, 0.32, 11.3, 11.8, 12.1], "log10_prefactor": 14.6}, {"step": "Ru* → Ru(s)", "reaction_energy_eV": {"rev-vdW-DF2": -0.82, "r²SCAN+rVV10": -0.86, "optB88-vdW": -0.75, "RPBE": -0.7}}]}, {"dose": "O3", "sum": "5/2 CCHCHC* + 25/3 O3(g) → 10 CO2(g) + 5/2 H2O(g) + 5/2 O*", "steps": [{"step": "CCHCHC* → 2 CHC*", "times": "5/2", "rev-vdW-DF2": [0.2, 1.47, -1.1, 1.5, 3.4], "r²SCAN+rVV10": [0.11, 1.52, -1.6, 1.1, 3.0], "optB88-vdW": [0.28, 1.5, -1.4, 1.2, 3.1], "RPBE": [0.21, 1.53, -1.7, 1.0, 2.9], "bonds_at_the_saddle": "C–C 2.02 Å", "log10_prefactor": 14.5}, {"step": "O3(g) → 3 O*", "times": "25/3", "note": "No minimum was found for O3*, whose pieces stand for it.", "rev-vdW-DF2": [-10.74, 0.0, 5.1, 5.0, 5.0], "r²SCAN+rVV10": [-11.52, 0.0, 5.1, 5.0, 5.0], "optB88-vdW": [-10.78, 0.0, 5.1, 5.0, 5.0], "RPBE": [-9.54, 0.0, 5.1, 5.0, 5.0]}, {"step": "CHC* + O* → CHCO*", "times": "5", "rev-vdW-DF2": [0.94, 1.72, -5.5, -2.3, -0.1], "r²SCAN+rVV10": [0.98, 1.86, -7.0, -3.6, -1.1], "optB88-vdW": [0.91, 1.64, -4.6, -1.6, 0.6], "RPBE": [0.93, 1.72, -5.6, -2.4, -0.1], "bonds_at_the_saddle": "C–O 1.89 Å", "log10_prefactor": 12.8}, {"step": "CHCO* → CO* + CH*", "times": "5", "rev-vdW-DF2": [-1.21, 0.44, 8.9, 9.8, 10.3], "r²SCAN+rVV10": [-1.23, 0.53, 8.0, 9.0, 9.6], "optB88-vdW": [-1.2, 0.41, 9.2, 10.0, 10.5], "RPBE": [-1.37, 0.18, 11.7, 12.1, 12.3], "bonds_at_the_saddle": "C–C 1.73 Å", "log10_prefactor": 13.6}, {"step": "CH* + O* → HCO*", "times": "5", "rev-vdW-DF2": [1.33, 1.9, -7.3, -3.7, -1.2], "r²SCAN+rVV10": [1.44, 2.04, -8.8, -5.0, -2.3], "optB88-vdW": [1.26, 1.81, -6.4, -3.0, -0.6], "RPBE": [1.3, 1.89, -7.3, -3.7, -1.2], "bonds_at_the_saddle": "C–O 1.90 Å", "log10_prefactor": 12.9}, {"step": "HCO* → CO* + H*", "times": "5", "rev-vdW-DF2": [-0.67, 0.53, 9.0, 9.8, 10.4], "r²SCAN+rVV10": [-0.71, 0.48, 9.5, 10.3, 10.8], "optB88-vdW": [-0.6, 0.59, 8.3, 9.2, 9.9], "RPBE": [-0.81, 0.52, 9.1, 9.9, 10.5], "bonds_at_the_saddle": "C–H 1.49 Å", "log10_prefactor": 14.5}, {"step": "CO* + O* → CO2*", "times": "10", "rev-vdW-DF2": [1.28, 1.52, -3.3, -0.5, 1.5], "r²SCAN+rVV10": [1.24, 1.58, -4.0, -1.0, 1.0], "optB88-vdW": [1.27, 1.46, -2.7, 0.1, 2.0], "RPBE": [1.4, 1.51, -3.2, -0.4, 1.6], "bonds_at_the_saddle": "C–O 1.68 Å", "log10_prefactor": 12.9}, {"step": "CO2* → CO2(g)", "times": "10", "rev-vdW-DF2": [0.86, 0.86, 7.4, 9.0, 10.1], "r²SCAN+rVV10": [1.14, 1.14, 4.4, 6.5, 8.0], "optB88-vdW": [0.79, 0.79, 8.1, 9.6, 10.6], "RPBE": [-0.15, 0.0, 13.0, 13.1, 13.1], "log10_prefactor": 16.5}, {"step": "H* + O* → OH*", "times": "5", "rev-vdW-DF2": [0.59, 1.33, -0.3, 2.1, 3.8], "r²SCAN+rVV10": [0.61, 1.43, -1.4, 1.2, 3.0], "optB88-vdW": [0.55, 1.32, -0.2, 2.1, 3.8], "RPBE": [0.6, 1.34, -0.4, 2.0, 3.7], "bonds_at_the_saddle": "O–H 1.35 Å", "log10_prefactor": 13.8}, {"step": "2 OH* → H2O* + O*", "times": "5/2", "rev-vdW-DF2": [0.23, 0.61, 6.4, 7.5, 8.3], "r²SCAN+rVV10": [0.36, 0.72, 5.2, 6.5, 7.4], "optB88-vdW": [0.21, 0.56, 6.9, 7.9, 8.6], "RPBE": [-0.07, 0.46, 8.0, 8.8, 9.4], "bonds_at_the_saddle": "O–H 1.05 Å, H–O 1.48 Å", "log10_prefactor": 12.8}, {"step": "H2O* → H2O(g)", "times": "5/2", "rev-vdW-DF2": [0.65, 0.65, 8.6, 9.6, 10.3], "r²SCAN+rVV10": [0.78, 0.78, 7.3, 8.5, 9.4], "optB88-vdW": [0.66, 0.66, 8.5, 9.6, 10.2], "RPBE": [0.26, 0.26, 12.8, 13.1, 13.1], "log10_prefactor": 15.4}]}, {"dose": "H2", "sum": "5/2 H2(g) + 5/2 O* → 5/2 H2O(g)", "steps": [{"step": "H2(g) → H2*", "times": "5/2", "rev-vdW-DF2": [-0.53, 0.0, 5.8, 5.7, 5.7], "r²SCAN+rVV10": [-0.68, 0.0, 5.8, 5.7, 5.7], "optB88-vdW": [-0.47, 0.0, 5.8, 5.7, 5.7], "RPBE": [-0.32, 0.0, 5.8, 5.7, 5.7]}, {"step": "H2* → 2 H*, with no saddle by assumption", "times": "5/2", "note": "Many starts of H2* fell apart as they relaxed on the learned potential PET-MAD, so the simulation lets it split and rejoin with no saddle, beside any path that has one. DFT didn't test that.", "reaction_energy_eV": {"rev-vdW-DF2": -0.81, "r²SCAN+rVV10": -0.92}}, {"step": "H* + O* → OH*", "times": "5", "values": "as above"}, {"step": "2 OH* → H2O* + O*", "times": "5/2", "values": "as above"}, {"step": "H2O* → H2O(g)", "times": "5/2", "values": "as above"}]}]}, "competing_reactions": {"fastest_steps_of_each_reactant_and_ligand": {"RuCp2*": [{"step": "RuCp2* → Ru(cyclo[CCHCHCHCH])(Cp)* + H*", "values": "as above"}, {"step": "RuCp2* + O* → Ru(cyclo[CCHCHCHCH])(Cp)* + OH*", "rev-vdW-DF2": [-2.41, 1.05, 3.1, 4.8, 6.0], "r²SCAN+rVV10": [-2.58, 1.08, 2.8, 4.5, 5.7], "optB88-vdW": [-2.37, 1.12, 2.4, 4.2, 5.5], "RPBE": [-1.64, 1.25, 1.0, 3.0, 4.5], "bonds_at_the_saddle": "C–H 1.44 Å, H–O 1.28 Å", "log10_prefactor": 14.0}, {"step": "RuCp2* → RuCp2(g)", "rev-vdW-DF2": [1.32, 1.32, 2.4, 4.8, 6.4], "r²SCAN+rVV10": [1.63, 1.63, -0.9, 2.1, 4.1], "optB88-vdW": [1.25, 1.25, 3.2, 5.4, 7.0], "RPBE": [-0.31, 0.0, 13.0, 13.1, 13.1], "log10_prefactor": 16.4}], "H2*": [{"step": "H2* → 2 H*", "rev-vdW-DF2": [-0.81, 0.03, 13.0, 13.1, 13.1], "r²SCAN+rVV10": [-0.92, 0.02, 13.0, 13.1, 13.1], "optB88-vdW": [0.05, 12.9, 12.9, 12.9], "RPBE": [0.04, 13.0, 13.0, 13.0], "bonds_at_the_saddle": "H–H 1.07 Å", "log10_prefactor": 13.3}, {"step": "H2* → H2(g)", "values": "as above"}], "(Cp)*": [{"step": "(Cp)* → cyclo[CCHCHCHCH]* + H*", "values": "as above"}, {"step": "(Cp)* → CHCHCHCHCH*", "rev-vdW-DF2": [-0.06, 0.56, 7.4, 8.4, 9.1], "r²SCAN+rVV10": [-0.18, 0.58, 7.2, 8.2, 8.9], "optB88-vdW": [0.01, 0.6, 7.0, 8.1, 8.8], "RPBE": [-0.07, 0.58, 7.2, 8.2, 9.0], "bonds_at_the_saddle": "C–C 1.94 Å", "log10_prefactor": 13.3}, {"step": "(Cp)* + O* → cyclo[CCHCHCHCH]* + OH*", "rev-vdW-DF2": [0.6, 1.48, -1.7, 0.9, 2.7], "r²SCAN+rVV10": [0.57, 1.55, -2.4, 0.3, 2.3], "optB88-vdW": [0.61, 1.45, -1.4, 1.2, 3.0], "RPBE": [0.64, 1.44, -1.3, 1.3, 3.1], "bonds_at_the_saddle": "C–H 1.45 Å, H–O 1.19 Å", "log10_prefactor": 13.9}]}, "the_precursor_alone": {"about": "One dose and purge of the precursor on the clean face at 400 °C, in rev-vdW-DF2's simulation.", "gases_given_off_less_taken_up_per_nm2": {"H2(g)": 4.5, "RuCp2(g)": -1.8}, "left_on_each_nm2": {"CCHCHC*": 4.4, "C2*": 0.072}, "one_of_its_routes": "RuCp2(g) → Ru(s) + 5/2 CCHCHC* + 5/2 H2(g)", "steps": [{"step": "RuCp2(g) → RuCp2*", "values": "as above"}, {"step": "RuCp2* → Ru(cyclo[CCHCHCHCH])(Cp)* + H*", "values": "as above"}, {"step": "Ru(cyclo[CCHCHCHCH])(Cp)* → Ru(Cp)* + cyclo[CCHCHCHCH]*", "values": "as above"}, {"step": "Ru(Cp)* → Ru* + (Cp)*", "values": "as above"}, {"step": "(Cp)* → cyclo[CCHCHCHCH]* + H*", "values": "as above"}, {"step": "cyclo[CCHCHCHCH]* → CHCHCHCCH*", "times": "2", "values": "as above"}, {"step": "CHCHCHCCH* → CHCCHCHC* + H*", "times": "2", "values": "as above"}, {"step": "CHCCHCHC* → CCHCHC* + CH*", "times": "2", "values": "as above"}, {"step": "CH* → C* + H*", "values": "as above"}, {"step": "CH* + C* → CHC*", "values": "as above"}, {"step": "2 CHC* → CCHCHC*", "times": "1/2", "values": "as above"}, {"step": "2 H* → H2*, with no saddle by assumption", "times": "5/2", "values": "as above"}, {"step": "H2* → H2(g)", "times": "5/2", "values": "as above"}, {"step": "Ru* → Ru(s)", "values": "as above"}]}, "by_thermodynamics": {"about": "Each reactant's most favourable overall reaction by itself or with the film, whatever its rate, among the calculated solids and this network's gases, by rev-vdW-DF2's free energy at 300 °C.", "RuCp2": {"reaction": "RuCp2(g) → Ru(s) + 15/2 C(s) + 5/2 CH4(g)", "electronic energy, and free energy at 200, 300 and 400 °C with each gas at 1 bar, in eV": {"rev-vdW-DF2": [-4.56, -5.42, -5.58, -5.74], "r²SCAN+rVV10": [-4.64, -5.5, -5.66, -5.82], "optB88-vdW": [-4.73, -5.59, -5.76, -5.91], "RPBE": [-3.37, -4.23, -4.39, -4.54]}, "agreement": "The functionals agree on the sign at 300 °C, where they differ by up to 1.37 eV, or 26% of its mean size."}, "O3": {"reaction": "3/2 Ru(s) + O3(g) → 3/2 RuO2(s)", "electronic energy, and free energy at 200, 300 and 400 °C with each gas at 1 bar, in eV": {"rev-vdW-DF2": [-6.59, -5.51, -5.3, -5.09], "r²SCAN+rVV10": [-7.4, -6.32, -6.11, -5.9], "optB88-vdW": [-7.05, -5.96, -5.75, -5.54], "RPBE": [-5.23, -4.15, -3.94, -3.73]}, "agreement": "The functionals agree on the sign at 300 °C, where they differ by up to 2.17 eV, or 41% of its mean size."}, "H2": "none"}, "decomposition_in_the_gas": {"method": "Single points in Gaussian bases in our DFT code, on PBE0-D3(BJ) structures, for the single steps that a search with the learned potential OrbMol-v2 found likeliest. Saddles have transition-state theory's rates, and bonds that break without one a ceiling, from rejoining at every collision. The rates are for 10 Pa of the vapour in 100 Pa of N2, and are forward ones alone, so less is lost where the products rejoin. Surfaces, chains and routes of several steps aren't counted, and can be far faster. Against 5 measured rates of silanes' and aluminium alkyls' eliminations at high pressure, the rates were off by a mean factor of 18.1 in ωB97M-V, 19.8 in PBE0-D3(BJ) and 86.0 in r²SCAN-D4. As free-energy barriers, in ωB97M-V, 8 differences between them of over 0.2 eV (0.68 on average) were 29% off, and 100% had the right sign. So ωB97M-V missed our pass mark (tenfold, with differences under 50% off and 85% right in sign). No transition metal's rate was checked, nor the slowing at low pressure. These rates aren't in the simulation.", "RuCp2": {"fastest_at_400_°C": "RuCp2 → Ru(cyclo[CCHCHCHCH])Cp + H", "log10 of a ceiling on the calculated channels' forward rate per second at 200, 300 and 400 °C": {"ωB97M-V": [-35.8, -26.4, -19.7], "PBE0-D3(BJ)": [-33.4, -24.4, -18.0], "r²SCAN-D4": [-32.1, -23.3, -17.1], "ωB97M(2)": [-35.1, -25.8, -19.2], "CCSD(T)": [-34.8, -25.5, -19.0]}}, "O3": {"fastest_at_400_°C": "O3 → O2 + O", "log10 of a ceiling on the calculated channels' forward rate per second at 200, 300 and 400 °C": {"ωB97M-V": [0.5, 1.8, 2.7], "PBE0-D3(BJ)": [0.5, 1.8, 2.7], "r²SCAN-D4": [-1.4, 0.2, 1.4], "ωB97M(2)": [0.3, 1.6, 2.5], "CCSD(T)": [-1.6, 0.1, 1.3]}}, "H2": {"fastest_at_400_°C": "H2 → 2 H", "log10 of a ceiling on the calculated channels' forward rate per second at 200, 300 and 400 °C": {"ωB97M-V": [-39.8, -31.6, -25.8], "PBE0-D3(BJ)": [-38.0, -30.1, -24.5], "r²SCAN-D4": [-39.4, -31.3, -25.6], "ωB97M(2)": [-39.8, -31.6, -25.8], "CCSD(T)": [-40.2, -31.9, -26.1]}}}}, "simulated_growth": {"about": "Simulated every 25 °C. Growth is the metal's atoms a nm² in the last cycle, and counts from 0.15. It's unlimited, as in chemical vapour deposition, if it's over 30 or if a dose of the precursor by itself still deposits over a quarter as much after 200 to 1,900 s of it, on the shared steps, which lack any traps or routes that this cycle's add. That deposit may then still be changing, by tenfold or more. What one reactant deposits otherwise is named at about that share, and etching is a net loss of the metal. Such rates assume an endless supply of gas. Self-limited growth needn't be saturated, since the cycle may clear the residues that stop a reactant by itself. A window is where growth is self-limited, the metal's share of the deposit is within 9 at.% of the film's, the precursor doesn't go on depositing with its residues, and no foreign solid is named. One is named only if it's favoured at the end of every dose (in unlimited growth, of the precursor's), among the elements and the incomplete set of compounds, nearly all binary, that were calculated. The face also has to hold over one atom a nm² of each of its foreign elements, even if only in whole ligands, so a solid may be favoured within a window too. Of several, the one that gains most for each of its atoms is named, though another may be more stable. Wherever growth passed those tests as self-limited, up to five cycles were also run with the precursor's dose 100 times as long, and likewise with that of any co-reactant with Al or Zn. The precursor's part of a deposit is its metal, and that co-reactant's is all the rest. Unless that part was then under 4.5 atoms a nm², or under 7.5 times the usual growth, whole runs followed with the dose 10 and 100 times as long, and one that swings gives its mean. A rise from one length to the next is steep if each usual dose's length adds over 0.15 atoms a nm², and over a quarter of the usual growth. Growth doesn't count as self-limited where that part passes 45 atoms a nm² (80 for the precursor on a metal, with a co-reactant of Si or B, or with one of Al or Zn where the precursor alone deposits under 0.15) with or after a steep rise, even if it then levels off. Where the hundredfold dose gave under 45, but over 13.5 and over 22.5 times the usual growth, a dose 1,000 times as long was run too, which counts only if its own rise is steep. All those runs start from the clean face, which a longer dose can poison sooner, so a rise can be missed. The amounts are given up to 400 °C, and not for the further runs. All four functionals put every checked deposition from a halide, a carbonyl or RuO4 too far uphill, by about half of its enthalpy's mean size, so a lack of growth, or etching, may be false even where they agree.", "doubt": "The precursor's carbon has no sink in the model's main runs, so any that stays shuts the face, and limits the growth by assumption. A lack of deposition by the precursor alone, or a window's upper end, is therefore no sign that it's stable. In the other limit, if its carbon can also become graphite with no barrier, which may be too easy, the precursor alone first goes on depositing at 325 °C in rev-vdW-DF2. Only bare C atoms and chains become graphite, so any other fragments can jam the face, and delay that by over 100 K. RuO3 leaves as fast as its vapour pressure in the model allows at 650 °C in r²SCAN+rVV10. That rate is an upper bound, and the pressure can be several powers of ten off, so any etching, onset or end of growth there is unsure. Up to 400 °C the film is etched as RuO4 in only some functionals (325 to 400 °C in RPBE), so that may be their error. Whether rev-vdW-DF2 has a window rests on which adsorbates are assumed to crowd each other.", "rev-vdW-DF2": {"outcomes": {"50 to 150 °C": "no growth of Ru", "175 to 225 °C": "self-limited growth", "250 to 275 °C": "no growth of Ru", "300 to 625 °C": "self-limited growth", "650 °C": "etching"}, "°C": [100, 150, 200, 250, 300, 350, 400], "Ru in a cycle": [0, 0.057, 1.0, 0, 1.8, 1.8, 1.9], "Ru from the precursor alone, with no sink for its carbon": [0, 0, 0, 0, 0, 0, 0], "Ru from the precursor alone, if its residues can form solids, and its carbon graphite, with no barrier": [0, 0, 0, 0, 0.011, 2.7, 3.6], "C left in broken ligands by its first dose": [16, 17, 17, 18, 18, 18, 18], "at_150_°C_where_the_cycles_give_no_growth": {"left_on_each_nm2": {"O*": 4.5, "CCHCHC*": 4.3, "H*": 2.1, "C*": 0.11}, "most_limiting_step": "CCHCHC* → 2 CHC*, in the dose and purge of O3. Its barrier on the bare face is 1.47 eV. Made ten times faster both ways, it raises the growth a few cycles later from 0.057 to 0.56, the most of 34 tried that pile up no residue. Over the last 20 of 200 more cycles the mean growth is 0.58 with that haste, and 0.057 without."}}, "r²SCAN+rVV10": {"outcomes": {"50 to 175 °C": "no growth of Ru", "200 to 275 °C": "self-limited growth", "300 °C": "no growth of Ru", "325 to 650 °C": "self-limited growth"}, "°C": [100, 150, 200, 250, 300, 350, 400], "Ru in a cycle": [0, 0, 0.85, 1.7, 0, 1.8, 1.8], "Ru from the precursor alone, with no sink for its carbon": [0, 0, 0, 0, 0, 0, 0], "Ru from the precursor alone, if its residues can form solids, and its carbon graphite, with no barrier": [0, 0, 0, 0, 0, 0.19, 2.9], "C left in broken ligands by its first dose": [16, 17, 17, 17, 18, 18, 18], "at_175_°C_where_the_cycles_give_no_growth": {"left_on_each_nm2": {"H*": 4.3, "CCHCHC*": 4.1, "O*": 3.5, "C*": 0.25}, "most_limiting_step": "CCHCHC* → 2 CHC*, in the dose and purge of O3. Its barrier on the bare face is 1.52 eV. Made ten times faster both ways, it raises the growth a few cycles later from 0.11 to 0.94, the most of 33 tried that pile up no residue. Over the last 20 of 200 more cycles the mean growth is 0.94 with that haste, and 0.11 without."}}, "optB88-vdW": {"outcomes": {"50 to 150 °C": "no growth of Ru", "175 to 200 °C": "self-limited growth", "225 to 275 °C": "no growth of Ru", "300 to 600 °C": "self-limited growth", "625 to 650 °C": "etching"}, "°C": [100, 150, 200, 250, 300, 350, 400], "Ru in a cycle": [0, 0, 0.44, 0, 1.8, 1.8, 1.9], "Ru from the precursor alone, with no sink for its carbon": [0, 0, 0, 0, 0, 0, 0], "Ru from the precursor alone, if its residues can form solids, and its carbon graphite, with no barrier": [0, 0, 0, 0, 0, 2.7, 5.4], "C left in broken ligands by its first dose": [16, 16, 18, 18, 18, 18, 18], "at_150_°C_where_the_cycles_give_no_growth": {"left_on_each_nm2": {"CCHCHC*": 4.5, "O*": 4.4, "H*": 0.26}, "most_limiting_step": "The face is still slowly filling with C, of which the doses remove less than they bring."}}, "RPBE": {"outcomes": {"50 to 275 °C": "no growth of Ru", "300 to 650 °C": "etching"}, "°C": [100, 150, 200, 250, 300, 350, 400], "Ru in a cycle": [0, 0, 0, 0, -0.22, -0.33, -0.47], "Ru from the precursor alone, with no sink for its carbon": [0, 0, 0, 0, 0, 0, 0], "Ru from the precursor alone, if its residues can form solids, and its carbon graphite, with no barrier": [0, 0, 0, 0, 0, 0, 0], "C left in broken ligands by its first dose": [0, 0, 0, 0, 0, 0, 0], "at_275_°C_where_the_cycles_give_no_growth": {"left_on_each_nm2": {"O*": 4.3}}}, "rev-vdW-DF2, if every adsorbate crowds every other": {"50 to 125 °C": "no growth of Ru, with solid RuO2 favoured", "150 to 400 °C": "no growth of Ru, with solid C favoured", "425 to 450 °C": "self-limited growth, with solid C favoured", "475 to 625 °C": "self-limited growth", "650 °C": "etching"}}, "one_simulated_cycle": {"about": "Cycle 3 of rev-vdW-DF2's simulation at 325 °C, on each nm². Only the largest amounts are given.", "doses": [{"dose": "RuCp2", "gases_given_off_less_taken_up": {"H2(g)": 4.5, "RuCp2(g)": -1.8, "CO(g)": 0.17}, "left_after_its_purge": {"CCHCHC*": 4.4, "O*": 2.4}}, {"dose": "O3", "gases_given_off_less_taken_up": {"O2(g)": 23000000, "O3(g)": -16000000, "CO2(g)": 18, "H2O(g)": 4.4}, "left_after_its_purge": {"O*": 13}}, {"dose": "H2", "gases_given_off_less_taken_up": {"H2(g)": -10, "H2O(g)": 10}, "left_after_its_purge": {"O*": 2.6}}]}, "simulated_window_up_to_400_°C": {"rev-vdW-DF2": "175 to 225 and 300 to 400 °C", "r²SCAN+rVV10": "200 to 275 and 325 to 400 °C", "optB88-vdW": "175 to 200 and 300 to 400 °C", "RPBE": "none", "agreement": "The functionals disagree on whether there is one.", "rev-vdW-DF2, if every adsorbate crowds every other": "none", "what the precursor's own deposition leaves of each window if its carbon can also become graphite with no barrier": {"rev-vdW-DF2": "175 to 225 and 300 °C", "r²SCAN+rVV10": "200 to 275 and 325 to 350 °C", "optB88-vdW": "175 to 200 and 300 °C"}, "caveat": "Within rev-vdW-DF2's window, a long dose of the precursor by itself favours solid C. It might go on decomposing on that solid, which the model can't show, so a real window may end far lower.", "solids_within_a_cycle": "At 325 °C rev-vdW-DF2 favours solid C after RuCp2, by 0.75 eV an atom; and RuO2 after O3, by 0.69 eV an atom. The model keeps such atoms on top, for another dose to remove, so a real film may be less pure, or that solid."}}